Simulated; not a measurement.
{"formula": "La2RhAu", "space_group": "Amm2", "property": "plasma frequency and Fermi velocity", "method": {"name": "r²SCAN", "program": "The DFT code and BoltzTraP2 26.3.1", "known_error": "In our tests on 28 metals, its plasma frequencies missed the measured ones by 13% in the median and were mostly too high, most of all in the magnets Fe and FeSn, at 1.7 and 2.6 times the measured."}, "notes": ["BoltzTraP2 interpolated the bands from 335 irreducible k-points. The sums over the Fermi surface are at 300 K, without spin–orbit coupling. The plasma frequency is Drude's, unscreened. All electrons are taken to have one mean free path λ, which isn't calculated. Correlations that make electrons heavier are left out."], "structure": {"cell": {"a": 4.601, "b": 4.133, "c": 10.831}, "sites": [["La", "2a", 0, 0, 0], ["La", "2b", 0.5, 0, 0.2857], ["Rh", "2a", 0, 0, 0.7584], ["Au", "2b", 0.5, 0, 0.5718]], "relaxed_in": "r²SCAN", "starting_structure": "a calculated one from the Alexandria database"}, "values": {"plasma_frequency_eV": 4.1, "rms_fermi_velocity_1e5_m_per_s": 5.29, "resistivity_times_mean_free_path_1e-16_ohm_m2": 16.0, "lowest_plasma_frequency_eV": 3.49, "highest_plasma_frequency_eV": 4.38, "resistivity_times_mean_free_path_along_best_axis_1e-16_ohm_m2": 13.8, "resistivity_times_mean_free_path_along_worst_axis_1e-16_ohm_m2": 21.8}, "ground_state": {"method": "r²SCAN", "program": "dft", "energy_above_hull_meV_per_atom": 15, "magnetic_order": "none"}, "notes_on_the_results": {"notes": ["The plasma frequency is 4.38 eV along a, 4.36 along b and 3.49 along c, with a root mean square of 4.10. On their own k-mesh, these sums have 0.59 states per eV and atom at the Fermi level.", "The resistivity times λ is 13.8 × 10⁻¹⁶ Ω m² along a, 14.5 along b and 21.8 along c, with a harmonic mean of 16.0.", "The remaining notes are on the crystal's structure and ground state.", "Another structure of this formula, one from Alexandria in space group P2_1/m, lies 10 meV per atom below the crystal."]}, "run_times": {"this_property": ["r²SCAN single point with band energies, 3 runs (4 atoms, 420 k-points): from 22 s (bands at 136 k-points) to 32 s (bands at 320 k-points) on 4 vCPUs (AMD EPYC), summing to 83 s.", "BoltzTraP2, band interpolation and Boltzmann transport, 2 runs (4 atoms, 3 bands): 9 s (136 irreducible k-points) and 9 s (335 irreducible k-points) on 4 vCPUs (Intel Xeon).", "Together these used 6.7 vCPU-minutes."]}}